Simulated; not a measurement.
{"formula": "Cl", "space_group": "Cmce", "property": "refractive index and optical absorption", "method": {"name": "r²SCAN+rVV10 by independent particles, moved to HSE06's gap, without excitons, local fields, phonons or spin–orbit coupling", "program": "dft", "known_error": "In our tests on three crystals of molecules or rare-gas atoms the refractive index was 6 to 9% too high, partly because their relaxed cells are denser than the measured ones."}, "notes": ["Local fields, which are strong in a molecule or a molecular ion, would lower the index most along its bonds, and can halve the birefringence.", "The onsets rest on HSE06's gap, which is too narrow in such crystals, and leave out excitons, which lower a real edge and so take back much of that error, or reverse it. In our two tests, that gap lay 0.3 and 0.4 eV above the measured edge of absorption.", "The remaining notes are on the crystal's structure and ground state.", "In a crystal of molecules, the gap in r²SCAN+rVV10 was typically 35 to 45% narrower than by G₀W₀ in our tests."], "values": {"refractive_index_at_long_wavelengths": 1.93, "electronic_permittivity": 3.72, "refractive_index_at_589_nm": 2.0, "refractive_index_at_589_nm_by_polarisation": {"along a": 1.58, "along b": 1.95, "along c": 2.4}, "birefringence_at_long_wavelengths": 0.713, "birefringence_at_589_nm": 0.827, "abbe_number": 16, "onset_of_direct_absorption_at_1_per_μm_eV": 4.1, "onset_above_band_gap_eV": 0.3, "onset_of_direct_absorption_at_10_per_μm_eV": 4.25, "direct_absorption_at_589_nm_per_μm": 0, "efficiency_of_an_ideal_solar_cell_0.5_μm_thick_by_direct_absorption_percent": 0.0}, "structure": {"cell": {"a": 6.247, "b": 4.019, "c": 8.143}, "sites": [["Cl", "8f", 0, 0.1245, 0.1075]], "relaxed_in": "r²SCAN+rVV10", "starting_structure": "a measured one from the Crystallography Open Database"}, "ground_state": {"method": "r²SCAN+rVV10", "program": "dft", "energy_above_hull_meV_per_atom": 0, "magnetic_order": "none"}, "notes_on_the_results": {"notes": ["Every transition is moved up by 1.24 eV, which makes the least direct gap 3.80 eV, as in HSE06. That is also its band gap.", "The transition across r²SCAN+rVV10's least direct gap, at Γ, is forbidden or nearly so: its Kane energy 2|p|²/m is under 0.01 eV. No transition at that point up to 3.0 eV higher has a mean Kane energy of 1 eV.", "Direct absorption that is under 1 per μm, but can still matter in a thick piece, begins at the least direct gap of 3.80 eV.", "Some polarisation reaches 1 per μm at 3.92 eV, and at 4.19 eV all of them do, a spread of 0.27 eV. By axis, it is first reached at 3.92 eV along a, 4.07 eV along b and 4.19 eV along c.", "Up to 11 eV, the mean ε₂, smoothed by 0.1 eV, has peaks of 8.4 at 4.4 eV, 6.1 at 4.9 eV, 1.9 at 7.1 eV and 4.8 at 9.6 eV.", "The remaining notes are on the crystal's structure and ground state.", "Its volume ends 10% smaller and its cell's b ends 10% shorter than in the measured structure from which it began. The calculation leaves out thermal and zero-point expansion.", "An estimate puts this formula's other structure higher. It rests on a stored DFT result in the DFT code's r²SCAN+rVV10."]}, "run_times": {"this_property": ["HSE06 single point with band energies (4 atoms, 108 k-points, bands at 3 k-points): 6 s on 16 vCPUs (AMD EPYC).", "r²SCAN+rVV10 single point with independent-particle optics (4 atoms, 192 k-points, 48-point k-mesh for the optics, 34 bands, k·p interpolation between the k-points): 14 s on 4 vCPUs (AMD EPYC).", "r²SCAN+rVV10 single point with independent-particle optics (4 atoms, 192 k-points, 1 k-point for the optics, 9 empty bands): 8 s on 4 vCPUs (AMD EPYC).", "Together these used 3.1 vCPU-minutes."]}}